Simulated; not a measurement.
{"formula": "KBe2F5", "space_group": "C2", "property": "electric field gradients and quadrupole couplings", "method": {"name": "r²SCAN", "program": "dft", "known_error": "In our tests on 74 crystals, 83 quadrupole couplings of various elements lay typically 10% from the measured ones, and within 25% four times in five, though small ones can be far off."}, "notes": ["The gradients are for atoms at rest. Vzz is the tensor's principal value of largest size. A coupling is the size of eQVzz/h, for the isotope's tabulated quadrupole moment Q (Stone, IAEA, INDC(NDS)-0833, 2021). A site's number counts its element's sites in the structure's order.", "The remaining notes are on the crystal's structure and ground state.", "The gap of a halide in r²SCAN is typically 25 to 35% too narrow, by our tests."], "structure": {"cell": {"a": 8.025, "b": 4.394, "c": 5.893, "beta": 95.03}, "sites": [["K", "2a", 0, 0, 0], ["Be", "4c", 0.1655, 0.5732, 0.5943], ["F", "2b", 0, 0.7405, 0.5], ["F", "4c", 0.1612, 0.4733, 0.8347], ["F", "4c", 0.1891, 0.3076, 0.4234]], "relaxed_in": "r²SCAN", "starting_structure": "a calculated one from the Alexandria database"}, "values": {"sites": {"K": {"Vzz_1e21_V_per_m2": 2.32, "asymmetry": 0.05, "Vzz_axis": "at 70° to its shortest bond (to F)", "isotope": "39K", "quadrupole_coupling_size_MHz": 3.38, "highest_NQR_line_MHz": 1.69}, "Be": {"Vzz_1e21_V_per_m2": -0.37, "asymmetry": 0.12, "isotope": "9Be", "quadrupole_coupling_size_MHz": 0.479, "highest_NQR_line_MHz": 0.24}, "F1": {"Vzz_1e21_V_per_m2": 7.72, "asymmetry": 0.39}, "F2": {"Vzz_1e21_V_per_m2": 5.2, "asymmetry": 0.15}, "F3": {"Vzz_1e21_V_per_m2": 8.54, "asymmetry": 0.43}}}, "ground_state": {"method": "r²SCAN", "program": "dft", "energy_above_hull_meV_per_atom": 0, "magnetic_order": "none"}, "run_times": {"this_property": ["r²SCAN single point with electric field gradients (8 atoms, 400 k-points): 24 s on 4 vCPUs (Intel Xeon)."]}}